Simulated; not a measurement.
{"formula": "CuC32N8Cl16", "space_group": "C2/m", "property": "effective masses", "method": {"name": "r²SCAN+rVV10 without spin–orbit coupling or phonons, as the bare bands' conductivity masses, averaged over each edge's carriers at 300 K", "program": "The DFT code and BoltzTraP2 26.3.1"}, "notes": ["A carrier's mass is the harmonic mean over directions.", "The distance to the next band is the least at one k-point, among the states within 0.1 eV of the edge.", "A density-of-states mass is that of one band with both spins which would hold as many carriers.", "The moments are held in their order, which a real crystal may have lost at 300 K. Another order, even of nearly the same energy, can halve or double a heavy mass.", "Values are capped at 50 mₑ. A heavier mass is only rough, and the interpolation's noise can make it far too light.", "Coordinates of k are in the reciprocal axes of the conventional cell.", "The remaining notes are on the crystal's structure and ground state.", "Without a U, the gap in r²SCAN+rVV10 of a compound with moments on an open d shell can be several times too narrow.", "r²SCAN+rVV10 can choose the wrong magnetic order, or give one to a crystal that really has none."], "caution": "Some of these results are doubtful; see the notes after them.", "structure": {"cell": {"a": 17.468, "b": 25.924, "c": 3.688, "beta": 96.24}, "sites": [["Cu", "2a", 0, 0, 0], ["C", "8j", 0.037, 0.1602, 0.9413], ["C", "8j", 0.0376, 0.2527, 0.9485], ["C", "8j", 0.0574, 0.1063, 0.8956], ["C", "8j", 0.0755, 0.2063, 0.891], ["C", "8j", 0.139, 0.043, 0.7128], ["C", "8j", 0.1654, 0.4729, 0.6443], ["C", "8j", 0.2101, 0.0271, 0.5736], ["C", "8j", 0.2282, 0.4452, 0.5391], ["N", "4g", 0, 0.0754, 0], ["N", "4i", 0.0977, 0, 0.788], ["N", "8j", 0.1209, 0.0916, 0.7626], ["Cl", "8j", 0.0828, 0.31, -0.111], ["Cl", "8j", 0.0878, 0.4405, 0.7748], ["Cl", "8j", 0.1671, 0.2079, 0.7718], ["Cl", "8j", 0.2275, 0.3797, 0.5544]], "relaxed_in": "r²SCAN+rVV10", "starting_structure": "a measured one from the Crystallography Open Database"}, "values": {"electron_mass_mₑ": 6.0, "electron_masses_by_direction_mₑ": {"along c": 2.1, "normal to the bc plane": "over 50", "along b": "over 50"}, "electron_density_of_states_mass_mₑ": 3.5, "effective_density_of_conduction_states_at_300_K_per_cm3": 1.7e+20, "conduction_bottom_at": "zone-boundary point k = (0, 1, 0)", "distance_to_the_next_conduction_band_of_its_spin_eV": 0.17, "distance_to_the_conduction_bottom_of_the_other_spin_eV": 0.02, "hole_mass_mₑ": 4.1, "hole_masses_by_direction_mₑ": {"along a": 2.8, "along b": 3.6, "normal to the ab plane": 11}, "hole_density_of_states_mass_mₑ": 3.6, "effective_density_of_valence_states_at_300_K_per_cm3": 1.7e+20, "valence_top_at": "zone-boundary point k = (0, 1, 0.5)", "distance_to_the_next_valence_band_of_its_spin_eV": 0.57, "distance_to_the_valence_top_of_the_other_spin_eV": 0.01}, "ground_state": {"method": "r²SCAN+rVV10", "program": "dft", "energy_above_hull_meV_per_atom": 150, "magnetic_order": "ferromagnetic", "kind_of_order_is_decided_in_this_method": false}, "notes_on_the_results": {"notes": ["Electrons, whose edge lies at the zone-boundary point k = (0, 1, 0): 2.08 mₑ along c, 100 normal to the bc plane and 150 along b, with a harmonic mean of 6.04. Their density-of-states mass, that of one band with both spins which would hold as many carriers as all their valleys do, is 3.55 mₑ. At the edge's own wavevector, the next band of its spin lies 0.28 eV higher. Among the states within 0.1 eV of the edge, that vertical distance falls to about 0.17 eV. The other spin's edge lies about 0.02 eV higher.", "The remaining notes are on the crystal's structure and ground state.", "The crystal's relaxation moved far from the starting structure.", "The magnetic order is undecided, since the lowest states are too close to rank with confidence."], "on_the_method": {"known_error": "We have no test on magnets or on crystals of molecules or on bands as narrow as its electrons' and holes', whose masses depend strongly on the functional, and whose real carriers often hop as small polarons."}}, "run_times": {"this_property": ["r²SCAN+rVV10 single point with band energies, 6 runs (57 atoms, 64 k-points, spin-polarised): from 59 s (bands at 28 k-points) to 11 min (bands at 320 k-points) on 16 vCPUs (Intel Xeon), summing to 22 min.", "BoltzTraP2, band interpolation and Boltzmann transport (57 atoms, 7 bands, 240 irreducible k-points): 2 s on 4 vCPUs (Intel Xeon).", "Together these used 5.9 vCPU-hours."]}}